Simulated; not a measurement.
{"formula": "Ta4Nb4Pd", "space_group": "I4/mmm", "property": "electric field gradients and quadrupole couplings", "method": {"name": "r²SCAN", "program": "our DFT code", "known_error": "In our tests on 74 crystals, 83 quadrupole couplings of various elements lay typically 10% from the measured ones, and within 25% four times in five, though small ones can be far off."}, "notes": ["The gradients are for atoms at rest. Vzz is the tensor's principal value of largest size. A coupling is the size of eQVzz/h, for the isotope's tabulated quadrupole moment Q (Stone, IAEA, INDC(NDS)-0833, 2021).", "Spin–orbit coupling is left out, which can move the gradients at and beside Ta. In our tests it moved some heavy elements' by next to nothing, and Bi's in Bi₂Se₃ by over half.", "The gradient at Pd is what is left of large parts that cancel. In our repeats of gradients over 0.3 × 10²¹ V/m² that passed our other checks, our DFT code's and VASP's sizes differed by over a quarter at 3 of 36 sites of Pd and 12 of 55 of Pt."], "caution": "Some of these results are doubtful; see the notes after them.", "structure": {"cell": {"a": 9.717, "c": 3.358}, "sites": [["Ta", "8h", 0.3336, 0.3336, 0], ["Nb", "8i", 0.3311, 0, 0], ["Pd", "2a", 0, 0, 0]], "relaxed_in": "r²SCAN", "starting_structure": "a guess, made by putting other elements into another crystal's structure, and relaxing or resizing it with learned potentials"}, "values": {"sites": {"Ta": {"Vzz_1e21_V_per_m2": -1.73, "asymmetry": 0.63, "isotope": "181Ta", "quadrupole_coupling_size_MHz": 133, "highest_NQR_line_MHz": 27.3}, "Nb": {"Vzz_1e21_V_per_m2": 5.37, "asymmetry": 0.06, "Vzz_axis": "at right angles to c", "isotope": "93Nb", "quadrupole_coupling_size_MHz": 41.5, "highest_NQR_line_MHz": 6.92}, "Pd": {"Vzz_1e21_V_per_m2": 8.81, "asymmetry": 0.0, "isotope": "105Pd", "quadrupole_coupling_size_MHz": 141, "highest_NQR_line_MHz": 42.2}}}, "ground_state": {"method": "r²SCAN", "program": "our DFT code", "energy_above_hull_meV_per_atom": 0, "magnetic_order": "none"}, "notes_on_the_results": {"notes": ["Among the atoms of Nb, Vzz lies along 2 different directions.", "By Löwdin's projections, Nb's d orbitals hold 4.43 electrons, and dxy + dx²−y² − (dxz + dyz)/2 − dz² is −0.02, with z along the axis of Vzz. These counts move charge from anions to cations, so they compare only between sites with like neighbours, and to about 0.03 electron. A positive imbalance makes Vzz more positive, but uneven p orbitals, which aren't counted, often outweigh it.", "At Ta and Pd, a coarser mesh of k-points may change the gradient by up to a quarter, or by 0.04 × 10²¹ V/m² where it is small."]}, "run_times": {"this_property": ["Our DFT code, r²SCAN single point with electric field gradients (9 atoms, 2,592 k-points): 15 s on 16 vCPUs (AMD EPYC).", "Our DFT code, r²SCAN single point with electric field gradients (9 atoms, 1,280 k-points): 25 s on 4 vCPUs (AMD EPYC).", "Our DFT code, r²SCAN single point (9 atoms, 648 k-points): 24 s on 4 vCPUs (AMD EPYC).", "Together these used 7.3 vCPU-minutes."]}}